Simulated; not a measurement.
{"title": "On HfF₄(100), one Hf atom takes 1 TMEDA", "sort": "ligand addition", "process": "A model of a step in thermal atomic layer etching. Materials and reagents are varied systematically, so this pair needn't be a known or workable etch.", "surface": "HfF₄(100). The reacting atom is one of the top Hf atoms, chosen for its low coordination. It starts with 6 F as neighbours, of which 1 F is terminal.", "notation": "Each energy is that of its equation's right side less the left, so it's negative where energy is released. What isn't in square brackets is a gas. TMEDA is tetramethylethylenediamine.", "series": [{"series": "On fluorides and fluorinated surfaces, a metal atom takes 1 TMEDA", "what_changes": "the surface", "here": "HfF₄(100)"}, {"series": "On surfaces of HfF₄, a metal atom takes 1 TMEDA", "what_changes": "the face or the site", "here": "HfF₄(100)"}, {"series": "On HfF₄(100), one Hf atom takes 1 of a neutral base", "what_changes": "the ligand", "here": "TMEDA"}], "method": {"slab": "The slab was cut from the crystal, at r²SCAN+rVV10's lattice, as a stoichiometric and nonpolar one whose ending the learned potential PET-MAD chose. Both its sides were relaxed in r²SCAN+rVV10 before its lowest atoms were held. For this record DFT relaxed all but the 54 held atoms of the slab's 160 (Hf₃₂F₁₂₈), in a periodic cell of 12.51 by 12.51 Å at 104° (1.52 nm²) that is 32.5 Å high.", "dft": "Plane-wave PAW DFT in our DFT code, with a cutoff of 570 eV (around which the plane waves fade out), the Γ point alone, Gaussian smearing of 0.02 eV and a dipole correction. Each gas is one molecule in a box, at the same cutoff. Structures were converged on r²SCAN+rVV10's own forces, to 0.03 eV/Å unless a doubt says otherwise, by our optimiser, in which a learned potential only chooses the next point. Each energy is then a single point with a search for lower electronic states, magnetic ones included. The values in HSE06-D3(BJ), rev-vdW-DF2, RPBE and ωB97M-V are such single points on r²SCAN+rVV10's structures, and not those methods' own minima or saddles. RPBE has no dispersion term, so can put a state that dispersion binds, as it does a large adsorbed molecule, far too high. The values on a finer k-mesh are single points on the same structures.", "search": "Each changed surface was searched with the potential PET-MAD-S 1.6, learned from r²SCAN without spin, with D3(BJ) added, in 192 to 480 relaxations from random starts, short hot dynamics, ligands placed anew and hops of anions. Only forms in which every ligand is whole and bonded to the reacting atom, and no other metal atom has moved by over 1.6 Å, were counted. Those counts include a deeper search, from new starts and with more moves of anions, for the surface without its Hf atom and 4 F. For the surface with 1 TMEDA on its Hf atom, DFT also relaxed a form that was found from another start, or on the matching slab of Zr. The vacancy was also searched without the limit on moves, which gained 0.1 eV at most. Molecules' shapes and spins were searched with the learned potential OrbMol-v2. DFT relaxed the lowest one or few of each, and its own lowest is given. A lower form may exist.", "crystal": "The bulk crystal is HfF₄ in the space group C2/c, relaxed in r²SCAN+rVV10, with a 3×3×4 mesh of k-points."}, "known_errors": ["This sort of step hasn't been checked against measurements on surfaces.", "A search with twice the effort and another seed led DFT to a form of one of the changed surfaces over 0.1 eV lower in 11 of 46 repeated cases (by up to 1.33 eV). Those repeats were made without any deeper search. On halides, slabs with 1.5 to 2.1 times the atoms changed 12 cases' energies by 0.076 eV on average (2.1% of their mean size), and by at most 0.22. VASP, on the same structures and where it found the same total moments, changed 26 cases' energies by 0.035 eV on average (1.3% of their mean size), and by at most 0.18. A finer k-mesh changed 24 cases' energies by 0.007 eV on average (0.2% of their mean size), and by at most 0.08.", "With two or more ligands on the atom, one search alone can miss a far lower form. ", "Molecules and crystals passed our check of the changes between like cases, against measured or tabulated enthalpies, which include the vibrations that these energies lack. r²SCAN+rVV10's mean errors, with their shares of the enthalpies' mean size, were 0.17 eV (5%) for 19 sublimations of halides, 0.10 eV (9%) for 13 gaseous dimers and adducts, 0.31 eV (33%) for 9 gas reactions that each exchange two to four F for Cl (half of it from InF₃ alone) and 0.33 eV (35%) for 4 reactions that form gaseous acetylacetonates. In the first two groups its values mostly lie above the enthalpies. On r²SCAN+rVV10's structures the four shares were 4, 8, 50 and 52% in HSE06-D3(BJ); 11, 10, 39 and 46% in rev-vdW-DF2; 43, 42, 41 and 53% in RPBE; 4, 5, 35 and 24% in ωB97M-V.", "Energies are electronic ones, extrapolated to no smearing, with no zero-point, thermal or entropy terms and no spin–orbit coupling. They hold for this slab and coverage, and the slab's size wasn't varied for this case.", "These are differences between minima. No barrier was calculated, nor any decomposition of the ligands, and each gas is the one written molecule, though some would condense or form larger ones."], "values": [{"quantity": "energy to take up the last ligand", "definition": "[the starting surface] + TMEDA → [the surface with 1 TMEDA on its Hf atom]", "eV": {"r²SCAN+rVV10": -2.23, "HSE06-D3(BJ)": -1.9, "rev-vdW-DF2": -1.72, "RPBE": 0.37, "ωB97M-V": -2.32, "r²SCAN+rVV10 on a finer k-mesh": -2.23}, "agreement": "The 4 methods with dispersion agree on the sign, and span 0.60 eV, or 27% of r²SCAN+rVV10's value. RPBE, without dispersion, has the opposite sign to r²SCAN+rVV10."}, {"quantity": "energy for the atom to leave with its ligands", "definition": "[the surface with 1 TMEDA on its Hf atom] → [the surface without its Hf atom and 4 F] + HfF₄(TMEDA)", "eV": {"r²SCAN+rVV10": 3.72, "HSE06-D3(BJ)": 3.2, "rev-vdW-DF2": 2.56, "RPBE": -0.55, "ωB97M-V": 3.81, "r²SCAN+rVV10 on a finer k-mesh": 3.72}, "agreement": "The 4 methods with dispersion agree on the sign, and span 1.25 eV, or 34% of r²SCAN+rVV10's value. RPBE, without dispersion, has the opposite sign to r²SCAN+rVV10."}, {"quantity": "energy for the atom to leave as its plain halide", "definition": "[the starting surface] → [the surface without its Hf atom and 4 F] + HfF₄", "eV": {"r²SCAN+rVV10": 3.65, "HSE06-D3(BJ)": 3.23, "rev-vdW-DF2": 2.69, "RPBE": 0.81, "ωB97M-V": 3.69, "r²SCAN+rVV10 on a finer k-mesh": 3.65}, "agreement": "The 4 methods with dispersion agree on the sign, and span 1.00 eV, or 27% of r²SCAN+rVV10's value. RPBE, without dispersion, has the same sign as r²SCAN+rVV10."}, {"quantity": "energy of the whole removal from this site", "definition": "[the starting surface] + TMEDA → [the surface without its Hf atom and 4 F] + HfF₄(TMEDA)", "eV": {"r²SCAN+rVV10": 1.49, "HSE06-D3(BJ)": 1.3, "rev-vdW-DF2": 0.84, "RPBE": -0.19, "ωB97M-V": 1.49, "r²SCAN+rVV10 on a finer k-mesh": 1.49}, "agreement": "The 4 methods with dispersion agree on the sign, and span 0.65 eV, or 44% of r²SCAN+rVV10's value. RPBE, without dispersion, has the opposite sign to r²SCAN+rVV10."}, {"quantity": "energy of the whole removal from the bulk crystal", "definition": "[one Hf atom's share of the bulk crystal] + TMEDA → HfF₄(TMEDA)", "eV": {"r²SCAN+rVV10": 0.56, "HSE06-D3(BJ)": 0.46, "rev-vdW-DF2": 0.13, "RPBE": -0.51, "ωB97M-V": 0.58}, "agreement": "The 4 methods with dispersion agree on the sign, and span 0.45 eV, or 80% of r²SCAN+rVV10's value. RPBE, without dispersion, has the opposite sign to r²SCAN+rVV10."}], "states": {"about": "All of these are r²SCAN+rVV10's, unless a key names another method. An atom's number is its place in the cell, and a bonded neighbour is any atom within about 1.3 times the sum of the covalent radii. A slab's gap and edges are those of the whole thin slab at its k-points, surface states and underside included, so they aren't the material's own. Where a molecule has no bound empty level, its LUMO is a state of its box. The dipole is the whole cell's, and is positive where its positive end is on top. Numbers differ from state to state. Positions are those of the reacting atom, its ligands and their bonded neighbours, or of the atoms around a vacancy, with the vacuum along +z.", "each": [{"state": "the starting surface", "formula": "Hf₃₂F₁₂₈", "bonded_neighbours_Å": {"Hf30": "F148 1.87, F128 2.01, F134 2.02, F117 2.02, F139 2.04, F109 2.11"}, "bonds_that_tie_it_to_the_surface_Å": {"Hf30": [2.01, 2.02, 2.02, 2.04, 2.11]}, "bader_charges_e": {"Hf30": 2.91}, "gap_eV": {"r²SCAN+rVV10": 6.05, "HSE06-D3(BJ)": 7.61}, "band_edges_from_the_vacuum_eV": {"r²SCAN+rVV10": {"highest_filled": -10.83, "lowest_empty": -4.78}, "HSE06-D3(BJ)": {"highest_filled": -11.99, "lowest_empty": -4.38}}, "dipole_e_Å": 0.0, "positions_Å": "Hf30 4.20 6.51 17.83; F109 5.38 6.00 16.17; F117 4.10 4.52 18.15; F128 5.95 7.34 18.35; F134 3.69 8.34 17.14; F139 2.76 6.08 16.46; F148 3.32 6.80 19.46"}, {"state": "the surface with 1 TMEDA on its Hf atom", "formula": "Hf₃₂C₆H₁₆N₂F₁₂₈", "other_starts_relaxed_by_dft_lie_higher_by_eV": [0.16, 0.39, 0.46, 0.5], "bonded_neighbours_Å": {"Hf30": "F148 1.89, F117 2.09, F134 2.09, F128 2.14, F109 2.19, F139 2.23, N161 2.44, N166 2.60"}, "bonds_that_tie_it_to_the_surface_Å": {"Hf30": [2.09, 2.09, 2.14, 2.19, 2.23]}, "ligands'_bonds_to_metal_atoms_Å": ["TMEDA: N161–Hf30 2.44, N166–Hf30 2.60"], "rise_from_its_starting_place_Å": 0.3, "bader_charges_e": {"Hf30": 2.85, "N161": -1.09, "N166": -1.07, "sum over the ligands": 0.29}, "gap_eV": {"r²SCAN+rVV10": 4.09, "HSE06-D3(BJ)": 5.22}, "band_edges_from_the_vacuum_eV": {"r²SCAN+rVV10": {"highest_filled": -7.32, "lowest_empty": -3.23}, "HSE06-D3(BJ)": {"highest_filled": -8.02, "lowest_empty": -2.8}}, "dipole_e_Å": 1.29, "positions_Å": "Hf30 4.18 6.49 18.13; F109 5.49 5.96 16.45; F117 3.99 4.42 17.99; F128 5.91 7.76 18.22; F134 3.57 8.37 17.44; F139 2.95 6.11 16.31; F148 2.44 6.24 18.83; N161 5.66 5.49 19.81; C162 5.08 4.25 20.40; C163 6.96 5.12 19.20; C164 5.92 6.44 20.92; C165 4.62 6.99 21.42; N166 3.98 7.80 20.37; C167 4.64 9.13 20.37; C168 2.56 8.00 20.76; H169 5.24 3.41 19.73; H170 5.60 4.03 21.34; H171 4.02 4.35 20.59; H172 6.78 4.55 18.30; H173 7.54 4.51 19.89; H174 7.52 6.02 18.96; H175 6.57 7.23 20.54; H176 6.47 5.92 21.71; H177 4.79 7.61 22.32; H178 3.94 6.19 21.70; H179 5.72 9.02 20.32; H180 4.32 9.72 19.52; H181 4.38 9.66 21.29; H182 2.54 8.55 21.72; H183 2.04 8.59 20.01; H184 2.07 7.04 20.87"}, {"state": "TMEDA", "formula": "C₆H₁₆N₂", "bader_charges_e": {"N6": -1.03}}, {"state": "the surface without its Hf atom and 4 F", "formula": "Hf₃₁F₁₂₄", "other_starts_relaxed_by_dft_lie_higher_by_eV": [0.05, 0.13, 0.31], "bonded_neighbours_Å": {"F136": "Hf30 1.91", "F115": "Hf24 1.88", "Hf21": "F126 1.88, F138 1.89, F108 2.01, F109 2.11, F125 2.13, F112 2.14", "Hf24": "F115 1.88, F140 1.89, F141 2.03, F116 2.07, F121 2.11, F130 2.13", "Hf29": "F143 1.86, F129 2.03, F123 2.05, F128 2.06, F127 2.06, F137 2.08", "Hf22": "F52 2.02, F50 2.03, F112 2.04, F53 2.04, F45 2.08, F118 2.08, F111 2.09", "F126": "Hf21 1.88", "Hf25": "F139 1.88, F131 1.91, F122 2.13, F141 2.14, F117 2.15, F114 2.16, F108 2.20"}, "gap_eV": {"r²SCAN+rVV10": 5.8, "HSE06-D3(BJ)": 7.39}, "dipole_e_Å": -0.1, "positions_Å": "Hf21 -1.84 -3.47 17.81; Hf22 -2.16 -6.42 15.01; Hf24 2.93 2.53 17.92; Hf25 -0.41 0.39 17.89; Hf29 2.57 10.26 16.90; F115 2.97 4.06 19.01; F126 -1.27 -4.56 19.22; F136 2.88 6.15 16.21"}, {"state": "HfF₄(TMEDA)", "formula": "HfC₆H₁₆N₂F₄", "bonded_neighbours_Å": {"Hf1": "F4 1.92, F5 1.92, F3 1.96, F2 1.96, N11 2.43, N6 2.43"}, "bader_charges_e": {"Hf1": 2.78, "F2": -0.75, "F3": -0.75, "F4": -0.73, "F5": -0.73, "N6": -1.08, "N11": -1.08}, "homo_lumo_gap_eV": {"r²SCAN+rVV10": 6.84, "HSE06-D3(BJ)": 7.27}, "positions_Å": "Hf1 10.24 7.37 10.01; F2 8.82 6.37 9.11; F3 11.06 9.00 10.69; F4 10.24 6.36 11.64; F5 11.71 6.80 8.91; N6 9.62 8.89 8.21; C7 10.57 10.01 8.09; C8 9.60 8.16 6.93; C9 8.26 9.38 8.53; C10 8.13 9.75 9.99; N11 8.31 8.57 10.87; C12 7.10 7.73 10.89; C13 8.59 9.02 12.25; H14 11.57 9.61 7.93; H15 10.29 10.65 7.25; H16 10.60 10.59 9.01; H17 10.61 7.80 6.71; H18 9.28 8.83 6.12; H19 8.93 7.31 7.01; H20 7.57 8.58 8.27; H21 8.02 10.25 7.90; H22 7.14 10.20 10.17; H23 8.89 10.48 10.27; H24 7.29 6.85 11.50; H25 6.26 8.29 11.33; H26 6.85 7.40 9.89; H27 7.74 9.61 12.63; H28 8.73 8.15 12.88; H29 9.49 9.62 12.26"}, {"state": "HfF₄", "formula": "HfF₄", "bonded_neighbours_Å": {"Hf1": "F5 1.89, F2 1.89, F4 1.89, F3 1.89"}, "bader_charges_e": {"Hf1": 2.78, "F5": -0.69}}]}, "run_times": ["r²SCAN+rVV10 relaxation in our DFT code, with the learned potential PET-MAD choosing the steps, 14 runs (155 to 184 atoms): 59 to 344 s each on 16 vCPUs (AMD EPYC, Intel Xeon).", "r²SCAN+rVV10 single point in our DFT code, with a search for lower electronic states, 16 runs (155 to 184 atoms): 144 to 683 s each on 16 vCPUs (AMD EPYC, Intel Xeon).", "search for low forms with the learned potential PET-MAD and D3(BJ), 3 runs (155 to 184 atoms): 2,435 to 5,680 s each on 16 vCPUs (AMD EPYC, Intel Xeon).", "search for low forms with the learned potential PET-MAD and D3(BJ), 3 runs (155 to 160 atoms): 2,916 to 3,122 s each on 32 vCPUs (AMD EPYC).", "rev-vdW-DF2 single point in our DFT code, with a search for lower electronic states, 4 runs (155 to 184 atoms): 68 to 163 s each on 16 vCPUs (AMD EPYC, Intel Xeon).", "RPBE single point in our DFT code, with a search for lower electronic states, 4 runs (155 to 184 atoms): 55 to 169 s each on 16 vCPUs (AMD EPYC, Intel Xeon).", "HSE06-D3(BJ) single point in our DFT code, with a search for lower electronic states, 2 runs (155 to 160 atoms): 26 to 29 s each on one H200.", "ωB97M-V single point in our DFT code, with a search for lower electronic states, 2 runs (155 to 160 atoms): 72 to 75 s each on one H200.", "HSE06-D3(BJ) single point in our DFT code, with a search for lower electronic states, 2 runs (155 to 184 atoms): 26 to 31 s each on one H100.", "ωB97M-V single point in our DFT code, with a search for lower electronic states, 2 runs (155 to 184 atoms): 77 to 97 s each on one H100.", "a run of our DFT code that needed more memory, 2 runs (155 to 184 atoms): 655 to 2,094 s each on 16 vCPUs (AMD EPYC, Intel Xeon).", "r²SCAN+rVV10 single point in our DFT code, with a search for lower electronic states, 2 runs (155 to 184 atoms): 301 to 720 s each on 32 vCPUs (AMD EPYC, Intel Xeon 6975P-C).", "search for a molecule's low forms with the learned potential OrbMol-v2, 3 runs (5 to 29 atoms): 16 to 88 s each on 8 vCPUs (AMD EPYC, Intel Xeon).", "r²SCAN+rVV10 relaxation of a molecule in our DFT code, with the learned potential OrbMol-v2 choosing the steps, 3 runs (5 to 29 atoms): 21 to 119 s each on 16 vCPUs (AMD EPYC, Intel Xeon).", "r²SCAN+rVV10 single point of a molecule in our DFT code, with a search for lower electronic states, 4 runs (5 to 24 atoms): 38 to 98 s each on 8 vCPUs (AMD EPYC).", "rev-vdW-DF2 single point of a molecule in our DFT code, with a search for lower electronic states, 2 runs (5 to 24 atoms): 22 to 32 s each on 8 vCPUs (AMD EPYC).", "RPBE single point of a molecule in our DFT code, with a search for lower electronic states, 2 runs (5 to 24 atoms): 11 to 18 s each on 8 vCPUs (AMD EPYC).", "HSE06-D3(BJ) single point of a molecule in our DFT code, with a search for lower electronic states, 3 runs (5 to 29 atoms): 11 to 15 s each on one H200.", "ωB97M-V single point of a molecule in our DFT code, with a search for lower electronic states, 2 runs (24 to 29 atoms): 26 to 27 s each on one H200.", "r²SCAN+rVV10 single point of a molecule in our DFT code, with a search for lower electronic states, 2 runs (29 atoms): 56 to 94 s each on 16 vCPUs (AMD EPYC).", "rev-vdW-DF2 single point of a molecule in our DFT code, with a search for lower electronic states (29 atoms): 30 s on 16 vCPUs (AMD EPYC).", "RPBE single point of a molecule in our DFT code, with a search for lower electronic states (29 atoms): 33 s on 16 vCPUs (Intel Xeon).", "ωB97M-V single point of a molecule in our DFT code, with a search for lower electronic states (5 atoms): 17 s on one H100.", "r²SCAN+rVV10 single point of the bulk crystal in our DFT code, with a search for lower electronic states (30 atoms): 32 s on 16 vCPUs (AMD EPYC).", "rev-vdW-DF2 single point of the bulk crystal in our DFT code, with a search for lower electronic states (30 atoms): 13 s on 16 vCPUs (AMD EPYC).", "RPBE single point of the bulk crystal in our DFT code, with a search for lower electronic states (30 atoms): 12 s on 16 vCPUs (AMD EPYC).", "HSE06-D3(BJ) single point of the bulk crystal in our DFT code, with a search for lower electronic states (30 atoms): 26 s on one H200.", "ωB97M-V single point of the bulk crystal in our DFT code, with a search for lower electronic states (30 atoms): 43 s on one H200."]}